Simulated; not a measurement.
{"formula": "Ca2MgMnSe4", "space_group": "P2/m", "property": "lattice thermal conductivity", "of": {"temperature_K": 600}, "method": {"name": "the phonons' Boltzmann equation with three-phonon, four-phonon and isotope scattering but none by spins, and wave-like tunnelling between branches, on forces from r²SCAN", "program": "The DFT code, phono3py 4.13 and FourPhonon 1.3, with our own scripts for the force constants", "known_error": "In our test of r²SCAN near 300 K on 7 crystals with such strongly damped phonons, it was typically a factor of 1.4 from the measured value, and mostly too low. None of those was a metal or a magnet, or held hydrogen."}, "notes": ["Ca and Mg are ordered here on sites with like surroundings, over which a real sample may mix them at random. The conductivity is the ordered model's. Scattering by disorder is left out, so the disordered alloy's may be several times lower, above all where it mixes unlike masses.", "The conductivity is a mean over directions, for the perfect lattice as it is at 0 K, whether or not that survives to this temperature.", "The force constants were fitted to the forces in 86 randomly displaced supercells, with Born charges found by perturbation theory with PBEsol+U, on the crystal as relaxed in that, with a U of 3.9 eV on Mn.", "The forces are those of the antiferromagnetic state that was calculated, at 0 K. Heat that the spins carry is left out, and so is their scattering of phonons. That scattering would lower the lattice's part, above all where the spins are disordered. In our test at 300 K, MnF₂, MnO and MnTe, and NiO and Fe₂O₃ with a U, came out at 0.7 to 1.4 times their measured conductivities, but Cr₂O₃ at 3.4 times.", "The strongest bonds set the cubic forces' share, which says little of a loosely held atom.", "The carriers' medians are weighted by the heat that each mode carries, and that of the free path needn't be the product of the other two. These medians follow whichever modes still carry the heat, so more scattering can raise them.", "Branches are counted from the lowest at each wavevector.", "The phonons' mesh has 1,377 wavevectors, and a listed mode's share of the heat is that of all its equivalent wavevectors together. The modes nearest Γ also stand for the longer waves that the mesh misses, so their shares, and those of the lowest frequencies, depend on the mesh. The four-phonon rates are sampled at random, so the lifetime and share of a mode that is scattered mostly that way can be far off.", "Tunnelling between branches is in the conductivity, and is left out of the shares of the heat and of the medians.", "An element's sites are numbered in the order in which the structure lists them.", "The heat capacity and the diffusivity too are the vibrations' alone.", "Wavevectors q are in the reciprocal axes of the conventional cell.", "The remaining notes are on the crystal's structure and ground state.", "r²SCAN can choose the wrong magnetic order, or give one to a crystal that really has none."], "caution": "Some of these results are doubtful; see the notes after them.", "values": {"conductivity_W_per_m_K": 1.7, "conductivity_by_axis_W_per_m_K": {"a": 1.8, "b": 1.6, "c": 1.7}, "isotopically_pure_conductivity_W_per_m_K": 1.7, "conductivity_in_100_nm_grains_W_per_m_K": 1.4, "conductivity_by_axis_within_one_100_nm_grain_W_per_m_K": {"a": 1.4, "b": 1.4, "c": 1.4}, "frequency_below_which_heat_is_carried_in_100_nm_grains_cm-1": {"50%": 74, "90%": 157}, "percent_of_heat_by_the_lowest_three_branches_in_100_nm_grains": 61, "lattice_thermal_diffusivity_mm2_per_s": 0.95, "isochoric_heat_capacity_MJ_per_m3_K": 1.77, "heat_carriers": {"median_free_path_nm": 6.5, "median_speed_km_per_s": 2.4, "median_lifetime_ps": 2.5, "percent_of_heat_capacity_that_carries_half_the_heat": 1.8}, "frequency_below_which_heat_is_carried_cm-1": {"50%": 62, "90%": 149}, "percent_of_heat_by_frequency_cm-1": {"0 to 25": 13, "25 to 50": 25, "50 to 75": 22, "75 to 100": 15, "100 to 125": 9, "125 to 150": 7, "150 to 175": 2, "175 to 200": 1, "200 to 225": 2, "over 225": 4}, "percent_of_heat_by_branch": {"1": 30, "2": 17, "3": 21, "4": 4, "5": 3, "6": 2, "7 to 24": 23}, "modes_that_carry_the_most_heat": [{"branch": 3, "at": "q = (1/9, 0, 0)", "equivalent_wavevectors": 2, "frequency_cm-1": 28, "speed_km_per_s": 4.9, "lifetime_ps": 33, "percent_of_heat": 3.7}, {"branch": 1, "at": "q = (1/9, 0, −1/9)", "equivalent_wavevectors": 2, "frequency_cm-1": 18, "speed_km_per_s": 2.7, "lifetime_ps": 99, "percent_of_heat": 3.4}, {"branch": 2, "at": "q = (1/9, 0, −1/9)", "equivalent_wavevectors": 2, "frequency_cm-1": 18, "speed_km_per_s": 2.7, "lifetime_ps": 94, "percent_of_heat": 3.3}, {"branch": 3, "at": "q = (0, 0, 1/9)", "equivalent_wavevectors": 2, "frequency_cm-1": 28, "speed_km_per_s": 4.9, "lifetime_ps": 23, "percent_of_heat": 2.5}, {"branch": 1, "at": "q = (1/9, 0, 1/9)", "equivalent_wavevectors": 2, "frequency_cm-1": 26, "speed_km_per_s": 2.8, "lifetime_ps": 52, "percent_of_heat": 1.4}, {"branch": 1, "at": "q = (1/9, 1/17, 0)", "equivalent_wavevectors": 4, "frequency_cm-1": 21, "speed_km_per_s": 2.8, "lifetime_ps": 22, "percent_of_heat": 1.2}, {"branch": 2, "at": "q = (1/9, 2/17, 1/9)", "equivalent_wavevectors": 4, "frequency_cm-1": 37, "speed_km_per_s": 2.4, "lifetime_ps": 32, "percent_of_heat": 1.0}, {"branch": 1, "at": "q = (1/9, 2/17, 1/9)", "equivalent_wavevectors": 4, "frequency_cm-1": 36, "speed_km_per_s": 2.4, "lifetime_ps": 27, "percent_of_heat": 0.9}], "heat_capacity_weighted_anharmonic_linewidth_percent_of_frequency": 6.3, "that_linewidth_without_four_phonon_scattering_percent": 3.4, "cubic_forces_at_classical_thermal_displacements_percent_of_harmonic": 28, "four_phonon_percent_of_heat_carrying_phonons_scattering": 25, "tunnelling_percent_of_conductivity": 21}, "structure": {"cell": {"a": 6.968, "b": 4.032, "c": 6.986, "beta": 109.55}, "sites": [["Ca", "1a", 0, 0, 0], ["Ca", "1f", 0, 0.5, 0.5], ["Mg", "1e", 0.5, 0.5, 0], ["Mn", "1g", 0.5, 0, 0.5], ["Se", "2m", 0.2706, 0, 0.7565], ["Se", "2n", 0.2716, 0.5, 0.2579]], "relaxed_in": "r²SCAN", "starting_structure": "a calculated one from the Alexandria database"}, "ground_state": {"method": "r²SCAN", "program": "dft", "energy_above_hull_meV_per_atom": 43, "magnetic_order": "antiferromagnetic"}, "notes_on_the_results": {"notes": ["The conductivity would be 37% higher without four-phonon scattering, and 1% higher in the relaxation-time approximation.", "Our own correction for the longest sound waves, which phono3py's mesh samples poorly, gives 8% of the conductivity.", "The grains' walls are taken to scatter every phonon. The conductivity in grains includes 0.36 W/(m K) of tunnelling, which was calculated again with the walls' scattering added to the modes' widths. The values by axis within one grain include tunnelling.", "Tunnelling isn't calculated again for the mean values without four-phonon scattering and with one isotope of each element, but is held at 0.36 W/(m K).", "By the fitted force constants, the lowest optical mode at Γ is 82 cm⁻¹, moving the atoms mostly along b, with 48% of its kinetic energy on Se (33% on Se1 and 15% on Se2), 34% on Mn and 12% on Ca; and the lowest mode of the waves that double the cell, at q = (1/2, 0, 1/2), is 63 cm⁻¹, moving the atoms mostly along b, with 52% of its kinetic energy on Se (51% on Se2), 37% on Mn and 11% on Ca (11% on Ca1). A mode can be low because its atoms are heavy, so these shares needn't show which atom is held most loosely.", "At 600 K its phonons are strongly damped. Heat then also shifts their frequencies, which is left out, and can change the value by a third or more.", "A separate calculation of its harmonic spectrum, by frozen waves, found no imaginary mode at its own wavevectors.", "The remaining notes are on the crystal's structure and ground state.", "Without a U, the gap in r²SCAN of a compound with moments on an open d shell can be several times too narrow."]}, "run_times": {"this_property": ["Drawing of randomly displaced supercells: 2 s on 4 vCPUs (AMD EPYC).", "r²SCAN single point, 90 runs (spin-polarised): from 17 s (48 atoms, 4 k-points) to 2.6 min (80 atoms, 2×2×2 k-mesh) on 16 vCPUs (AMD EPYC), summing to 78 min.", "PBEsol+U single point (16 atoms, 30 k-points, spin-polarised): 15 s on 4 vCPUs (AMD EPYC).", "PBEsol+U single point (16 atoms, 120 k-points, spin-polarised): 16 s on 16 vCPUs (AMD EPYC).", "PBEsol+U relaxation (16 atoms, 30 k-points, spin-polarised, 5 steps): 12 s on 16 vCPUs (AMD EPYC).", "PBEsol+U single point with band energies, 3 runs (16 atoms, 120 k-points, spin-polarised): from 15 s (bands at 11 k-points) to 36 s (bands at 84 k-points) on 16 vCPUs (AMD EPYC), summing to 75 s.", "PBEsol+U DFPT permittivity and Born charges with their ground state (16 atoms, 40 k-points, further k-points of its own for the field's response, spin-polarised): 60 s on 16 vCPUs (AMD EPYC).", "phono3py and FourPhonon, phonon Boltzmann transport with three-phonon scattering and randomly sampled four-phonon processes, after a fit of force constants to given forces (8 atoms, 1,377 three-phonon q-points): 6.2 min on 16 vCPUs (AMD EPYC).", "Together these used 23 vCPU-hours."]}}